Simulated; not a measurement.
{"formula": "Mg3WO6", "space_group": "P2_1/c", "property": "spin–orbit splittings at the band edges", "method": {"name": "r²SCAN with spin–orbit coupling", "program": "dft", "known_error": "In our tests on 11 semiconductors with no atom heavier than tellurium, r²SCAN's split-off energies were typically 5% under the measured ones (in Carrier and Wei, arXiv:cond-mat/0403409), while its gaps are usually too narrow, and its spin splittings have had only one test against measurement (Sakano et al., arXiv:1205.3005)."}, "notes": ["The bands, and so the gap, were made self-consistent with spin–orbit coupling, with no atom moved.", "The crystal has an inversion, which with time reversal keeps every level twofold, so no band's spins are split.", "Coordinates of k are in the reciprocal axes of the conventional cell.", "The remaining notes are on the crystal's structure and ground state.", "In a wide-gap oxide of Ti, V, Nb, Ta, Mo or W, the gap in r²SCAN is typically 0 to 15% below the measured edge of absorption, by our tests."], "caution": "The crystal's structure or ground state is in some doubt; see the notes after the results.", "structure": {"cell": {"a": 5.095, "b": 5.3, "c": 9.093, "beta": 123.81}, "sites": [["Mg", "2a", 0, 0, 0], ["Mg", "4e", 0.2287, 0.0527, 0.7363], ["W", "2d", 0.5, 0, 0.5], ["O", "4e", 0.1316, 0.1764, 0.4456], ["O", "4e", 0.2507, 0.6978, 0.4172], ["O", "4e", 0.3925, 0.074, 0.2636]], "relaxed_in": "r²SCAN", "starting_structure": "a calculated one from the Materials Project"}, "values": {"r²SCAN_gap_without_the_coupling_eV": 3.64, "r²SCAN_gap_with_the_coupling_eV": 3.57, "valence_top_at": "near k = (0.17, 0, −0.04)", "conduction_bottom_at": "Γ", "valence_spin_splitting_meV": 0, "valence_spin_splitting_coefficient_α_eV_Å": 0, "conduction_spin_splitting_meV": 0, "conduction_spin_splitting_coefficient_α_eV_Å": 0}, "ground_state": {"method": "r²SCAN", "program": "dft", "energy_above_hull_meV_per_atom": 62, "magnetic_order": "none"}, "notes_on_the_results": {"notes": ["Without the coupling, neither edge is a threefold level that lies clear of the other bands, so no split-off energy is given.", "The remaining notes are on the crystal's structure and ground state.", "Another structure of this formula, one from Alexandria in space group R-3, lies 29 meV per atom below the crystal."]}, "run_times": {"this_property": ["r²SCAN+SOC single point with band energies (20 atoms, 54 k-points, with a search for the band edges over many further k-points): 13 s on 16 vCPUs (AMD EPYC)."]}}